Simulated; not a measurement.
{"defect": "interstitial N", "place": "1.0 Å from the electrode's outer plane at interface 1", "stack": "amorphous HfO₂ between Ru(0001) electrodes", "series": ["Interstitial N, in a stack of amorphous HfO₂ between Ru(0001) electrodes, by its depth", "Interstitials at interface 1, in a stack of amorphous HfO₂ between Ru(0001) electrodes, by the element", "Interstitial N at the interface, for amorphous HfO₂ between electrodes, by the electrode"], "model": "The clean cell has 204 atoms and an area of 95 Å², with sides of 9.8 and 9.8 Å. It repeats the electrode and the oxide with no vacuum, so it's a shorted capacitor with two interfaces, whose outer planes of metal are 19.0 Å apart. The electrode is 5 atomic planes of hcp Ru(0001). It has r²SCAN's lattice. The oxide has its exact formula, with no further oxygen for the electrode. So thin a glass lies partly in layers along the electrodes. The learned potential PET-MAD melted the oxide and cooled it over 19 ps to its bulk's density, with springs that kept the electrode whole and the layers from mixing. r²SCAN took the lowest of 2 such stacks, tried 14 local disturbances on it (none of the last round lowered it by over 0.06 eV), and relaxed its atoms and period. It is one model, and a real interface has many structures. A barrier comes from a straight line through the oxide's inner potentials, extended towards the metal, though in a glass they can bend. ", "method": "Plane-wave PAW DFT, with waves that fade out about a cutoff of 510 eV and end at 561, a shifted 2×2×1 k-mesh and 0.2 eV of Gaussian smearing, extrapolated to none. The meta-GGA r²SCAN relaxed all the atoms. The screened hybrid HSE06, the meta-GGA LAK and the GGA PBEsol are single points on its structures. Each functional's last run had a search for lower electronic states, and a free spin unless a note says otherwise. A hybrid gives the oxide the widest gap of these, and is the least suited to the metal. The learned potential PET-MAD tried it in 14 voids of this region, and relaxed 30 more starts around the best. r²SCAN relaxed 4 of the resulting forms. Before r²SCAN's lowest form was chosen, another learned potential relaxed 64 distortions of the best so far, and r²SCAN relaxed 1 of the new forms that it gave. The lattice is the clean stack's. Every formation energy includes r²SCAN's step to a 4×4×1 mesh, which is −0.04 eV. The oxide's band edges are its bulk's in the same functional, lined up by the potential at its inner atoms. A glass's lie in the tails of its bands. The cell is neutral, so any charge on the defect comes from the electrodes, whose Fermi level sets it. Every value is for this cell's 10.5 × 10¹³ defects per cm², with no correction to a lone defect. Inside the oxide that density favours smaller charges, lowers a positive defect's levels and raises a negative one's. No value has vibrations or temperature.", "known_errors": "Against 10 measured barriers for electrons, in stacks with stoichiometric interfaces, HSE06 was 1.34 eV off on average (42% of their size), mostly too low. That failed our check, as it did no better between like cases than predicting no change. Against 8 measured barriers for electrons, in stacks with oxidised interfaces, HSE06 was 0.80 eV off on average (25% of their size), mostly too low. That failed our check, as it did no better between like cases than predicting no change. A defect's shift of the barrier had the measured sign in 9 of 9 cases in HSE06, as a median over sites, though 7 of those medians were under 0.1 eV. No formation energy or size of a shift was checked. Where this model's barriers differ from a real gate's, a defect inside the oxide can take another charge there, and its energy differs by about its charge times that. In r²SCAN, doubling the cell's area (at one k-point) lowered the formation energies of charged defects inside the oxide by 0.07 to 0.21 eV in HfO₂ (four cases, averaging 3.5% of their mean size) and by 0.4 to 0.5 eV in SiO₂ (three, 23%). It moved two in amorphous Al₂O₃ by −0.1 and +0.7 eV, the second of which had rebuilt the small cell's glass, and two at an interface by up to 0.06 eV. A harder search, from other random starts, agreed within 0.02 eV in 22 of 23 sampled cases, and lowered one O vacancy in a glass by 1.4 eV (23%). Both used only PET-MAD. Further starts from another learned potential lowered 5 of 50 cases by over 0.1 eV, by a median of 0.4 eV (19%) and up to 4.8, and the method says whether this case had those. No search annealed, so a lower form can still be missed, above all in a glass.", "notes": ["The defect's forces on r²SCAN's structure reach 0.6 eV/Å in HSE06, so a relaxation of its own would lower that energy.", "With a free spin HSE06 makes a false magnet of this electrode (0.26 μB on its average atom), so its values here have no spin."], "conventions": "A formation energy exchanges atoms with N₂ molecules. Edges and peaks count from the Fermi level, and the near atoms' places from the defect, with z rising through the oxide from interface 1 to 2. The barrier runs from the Fermi level to the oxide's conduction edge. The bands' shift fades towards a far electrode because the two are shorted. The barrier's shift follows that of the bands back to the nearer interface, and a positive one raises the electrode's effective work function.", "formation_energy_eV": {"HSE06": -1.38, "LAK": -1.08, "r²SCAN": -1.42, "PBEsol": -1.57}, "electron_barrier_of_the_clean_interface_eV": {"HSE06": 2.34, "LAK": 1.93, "r²SCAN": 1.87, "PBEsol": 1.6}, "shift_of_that_barrier_eV": {"HSE06": 0.06, "LAK": 0.04, "r²SCAN": 0.05, "PBEsol": 0.05}, "agreement_of_the_functionals": {"formation_energy": "the same sign in all, with a spread of 0.49 eV, or 36% of its mean size", "shift_of_the_barrier": "the same sign in all, with a spread of 0.02 eV"}, "relaxed_structure": {"r²SCAN": {"bonds_angstrom": {"N205": {"Ru62": 1.93, "Ru65": 1.94, "Ru61": 1.97, "Hf108": 2.11}}, "largest_move_of_a_host_atom_angstrom": {"within 5 Å": 0.18, "beyond": 0.07}, "near_atoms_angstrom": {"N205": [0.0, 0.0, 0.0], "Ru62": [0.37, -1.63, -0.97], "Ru65": [-1.62, 0.47, -0.97], "Ru61": [1.18, 1.19, -1.03], "Hf108": [0.73, -0.22, 1.97], "O168": [-1.14, -1.23, 2.33], "O132": [2.65, -0.25, 1.12], "O155": [0.26, 1.74, 2.3], "O114": [-2.24, 1.7, 0.75], "Ru48": [-0.03, -0.02, -3.12], "Ru73": [2.95, -0.81, -0.98], "Ru66": [-2.31, -2.18, -1.03], "Ru64": [-0.73, 3.07, -1.1], "O141": [1.64, -2.07, 2.51], "Hf167": [-1.08, 3.3, 1.78], "Hf103": [-2.1, -2.95, 1.58], "Ru60": [1.84, -1.94, -3.04]}}}, "other_minima_without_the_electronic_search": {"r²SCAN": [{"eV_higher": 0.23, "bonded_to": "three Ru and one Hf"}, {"eV_higher": 0.62, "bonded_to": "three Ru and one Hf"}, {"eV_higher": 0.74, "bonded_to": "three Ru and two Hf"}]}, "electrons": {"HSE06": {"oxide_edges_nearest_the_defect_in_the_clean_stack_eV": {"valence": -3.22, "conduction": 2.34}, "bader_electrons_gained_by_the_electrode": -1.09, "bader_charges": {"N205": -1.19, "Ru62": 0.15, "Ru65": 0.44, "Ru61": 0.26, "Hf108": 2.7}, "their_changes_from_the_clean_stack": {"Ru62": 0.46, "Ru65": 0.3, "Ru61": 0.32, "Hf108": 0.09}, "shift_of_the_oxide's_bands_eV_by_distance_from_that_interface": {"4 Å": 0.04, "7 Å": 0.04, "10 Å": 0.04, "13 Å": 0.03, "15 Å": 0.02}}, "LAK": {"oxide_edges_nearest_the_defect_in_the_clean_stack_eV": {"valence": -2.66, "conduction": 1.93}, "bader_electrons_gained_by_the_electrode": -1.15, "bader_charges": {"N205": -1.25, "Ru62": 0.18, "Ru65": 0.45, "Ru61": 0.28, "Hf108": 2.71}, "their_changes_from_the_clean_stack": {"Ru62": 0.48, "Ru65": 0.32, "Ru61": 0.33, "Hf108": 0.1}, "spin_on_the_near_atoms_muB": 0.37, "shift_of_the_oxide's_bands_eV_by_distance_from_that_interface": {"4 Å": 0.02, "7 Å": 0.03, "10 Å": 0.03, "13 Å": 0.02, "15 Å": 0.02}}, "r²SCAN": {"oxide_edges_nearest_the_defect_in_the_clean_stack_eV": {"valence": -2.58, "conduction": 1.87}, "bader_electrons_gained_by_the_electrode": -1.08, "bader_charges": {"N205": -1.19, "Ru62": 0.16, "Ru65": 0.44, "Ru61": 0.27, "Hf108": 2.65}, "their_changes_from_the_clean_stack": {"Ru62": 0.46, "Ru65": 0.3, "Ru61": 0.33, "Hf108": 0.1}, "spin_on_the_near_atoms_muB": 0.0, "shift_of_the_oxide's_bands_eV_by_distance_from_that_interface": {"4 Å": 0.03, "7 Å": 0.03, "10 Å": 0.03, "13 Å": 0.03, "15 Å": 0.02}}, "PBEsol": {"oxide_edges_nearest_the_defect_in_the_clean_stack_eV": {"valence": -2.29, "conduction": 1.6}, "bader_electrons_gained_by_the_electrode": -1.01, "bader_charges": {"N205": -1.12, "Ru62": 0.15, "Ru65": 0.42, "Ru61": 0.25, "Hf108": 2.54}, "their_changes_from_the_clean_stack": {"Ru62": 0.42, "Ru65": 0.29, "Ru61": 0.31, "Hf108": 0.1}, "spin_on_the_near_atoms_muB": 0.0, "shift_of_the_oxide's_bands_eV_by_distance_from_that_interface": {"4 Å": 0.03, "7 Å": 0.03, "10 Å": 0.03, "13 Å": 0.02, "15 Å": 0.01}}}, "run_times": ["survey of an interstitial's places with the learned potential PET-MAD (205 atoms): 133 s on 16 vCPUs (AMD EPYC).", "search of the defect's forms with the learned potential PET-MAD (205 atoms): 227 s on 16 vCPUs (AMD EPYC).", "relaxation with r²SCAN, 6 runs (204 to 205 atoms): 102 to 510 s each on 16 vCPUs (AMD EPYC, Intel Xeon).", "single point with r²SCAN, 4 runs (204 to 205 atoms): 479 to 1,178 s each on 16 vCPUs (AMD EPYC, Intel Xeon).", "relaxations with a learned potential, and not DFT (205 atoms): 12 s on one shared H100.", "single point with HSE06, 3 runs (204 to 205 atoms): 62 to 1,235 s each on one H200.", "single point with LAK, 2 runs (204 to 205 atoms): 3,592 to 6,884 s each on 16 vCPUs (AMD EPYC).", "single point with PBEsol, 2 runs (204 to 205 atoms): 479 to 711 s each on 16 vCPUs (AMD EPYC)."]}